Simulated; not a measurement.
{"formula": "Ba2(CN2)BrCl", "space_group": "Cm", "property": "orbital make-up of the electronic states", "method": {"name": "r²SCAN+rVV10, with Löwdin's projections of the states", "program": "our DFT code", "known_error": "In our tests on 61 crystals, our DFT code and VASP agreed within 0.05 eV on a centre and 1 point on a share nine times in ten, but another choice of orbitals often changes a share by 10 to 60% of itself, and typically moves a centre by 0.1 eV, or by 0.3 for an early metal's d and 0.7 for a metal's p."}, "notes": ["Our DFT code projects the states on free atoms' orbitals, made orthogonal by Löwdin's method, and our own script averages over energy, so counts and shares are approximate.", "A shell's centre is the mean energy of the middle 80% of its filled states, over all its element's atoms, and its marks are the means around their 10% and 90% points. Its count includes its share of the bonds, so a formally empty shell has one too.", "What a shell has below the lowest energy that is counted, as in the 2s bands of N, O and F, is left out, so its count can be short.", "Energies are from the valence-band top, and states are counted down to −12 eV, or −17 for Ba 5p. A shell may have gaps between its marks, so its centre is a mean and needn't be a level. Weight in a distant band can pull a mark far out, and the centre too.", "The shares of the highest filled and the lowest empty state are means over any states that are degenerate with them. Those within 0.3 eV can differ, since a flatter band nearby can outweigh that state.", "The rest of the states lies in shells that aren't named, such as most elements' outer s, or in no orbital, as between the atoms. At the lowest empty state it is so large that the named shells are a poor description. Most metals' empty p shells aren't projected on, so their neighbours' counts and shares take in part of that weight.", "The empty d shell of Ba is projected on for the shares, and not for the counts.", "The d shell of Ba is wide enough to take in part of the neighbours' states, so its weight in the filled states can be too high.", "These states are calculated without spin–orbit coupling, which would split Ba 5p and Br 4p.", "The remaining notes are on the crystal's structure and ground state.", "The gap in r²SCAN+rVV10 is typically 20 to 30% too narrow, by our tests."], "values": {"filled_shells": {"Ba 5p": {"electrons_per_atom": 6.0, "centre_eV": -11.36, "lower_mark_eV": -11.6, "upper_mark_eV": -10.7}, "C 2p": {"electrons_per_atom": 2.0, "centre_eV": -4.06, "lower_mark_eV": -4.2, "upper_mark_eV": -3.7}, "N 2p": {"electrons_per_atom": 4.2, "centre_eV": -2.3, "lower_mark_eV": -5.1, "upper_mark_eV": -0.1}, "Br 4p": {"electrons_per_atom": 5.8, "centre_eV": -2.03, "lower_mark_eV": -2.7, "upper_mark_eV": -1.7}, "Cl 3p": {"electrons_per_atom": 5.8, "centre_eV": -2.21, "lower_mark_eV": -2.6, "upper_mark_eV": -1.7}}, "shares_within_0.3_eV_of_the_valence_band_top_percent": {"N 2p": 86, "Ba 5d": 7, "Br 4p": 2, "Cl 3p": 1, "the rest": 4}, "shares_within_0.3_eV_of_the_conduction_band_bottom_percent": {"Ba 5d": 76, "C 2p": 5, "N 2p": 3, "Br 4p": 2, "Cl 3p": 1, "the rest": 14}, "shares_of_the_highest_filled_state_percent": {"N 2p": 89, "Ba 5d": 6, "Br 4p": 1, "Cl 3p": 1, "the rest": 3}, "shares_of_the_lowest_empty_state_percent": {"Ba 5d": 12, "the rest": 88}}, "structure": {"cell": {"a": 10.203, "b": 4.607, "c": 7.613, "beta": 96.79}, "sites": [["Ba", "2a", 0, 0, 0], ["Ba", "2a", 0.3536, 0, 0.5566], ["C", "2a", 0.6765, 0, 0.7773], ["N", "2a", 0.5654, 0, 0.8257], ["N", "2a", 0.7877, 0, 0.7294], ["Br", "2a", 0.3091, 0, 0.1257], ["Cl", "2a", 0.042, 0, 0.4321]], "relaxed_in": "r²SCAN+rVV10", "starting_structure": "a calculated one from the Open Quantum Materials Database"}, "ground_state": {"method": "r²SCAN+rVV10", "program": "our DFT code", "energy_above_hull_meV_per_atom": 11, "magnetic_order": "none"}, "notes_on_the_results": {"notes": ["The highest energy at which Ba 5p holds most of the states is −11.02 eV, and the next band begins 5.95 eV above that."]}, "run_times": {"this_property": ["Our DFT code, r²SCAN+rVV10 single point with density of states, 2 runs (7 atoms, 144 k-points, 1,352-point k-mesh for the density of states): 51 s each on 16 vCPUs (Intel Xeon).", "Of these, the runs added for the analysis of the shells (methods run: r²SCAN+rVV10) used 14 vCPU-minutes.", "Of these, the runs added for the analysis of the band edges (methods run: r²SCAN+rVV10) used 14 vCPU-minutes.", "A calculation may also rest on runs that weren't added for it."]}}